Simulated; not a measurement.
{"formula": "Mn2SnO4", "space_group": "Imma", "property": "effective masses", "method": {"name": "r²SCAN+U without spin–orbit coupling or phonons, as the bare bands' conductivity masses, averaged over each edge's carriers at 300 K", "program": "The DFT code and BoltzTraP2 26.3.1", "known_error": "We have no test on magnets, whose masses depend strongly on the functional and the U."}, "notes": ["A carrier's mass is the harmonic mean over directions.", "The distance to the next band is the least at one k-point, among the states within 0.1 eV of the edge.", "A density-of-states mass is that of one band with both spins which would hold as many carriers.", "The moments are held in their order, which a real crystal may have lost at 300 K. Another order, even of nearly the same energy, can halve or double a heavy mass.", "Values are capped at 50 mₑ. A heavier mass is only rough, and the interpolation's noise can make it far too light.", "These masses can depend strongly on the U, and with the same U two codes differed by a quarter in one of our tests. Real carriers in such a crystal may hop as small polarons, which are left out.", "The remaining notes are on the crystal's structure and ground state.", "In our tests on oxides of divalent Mn or Ni, the gap in r²SCAN with a U was mostly too narrow, by up to 1.8 eV.", "r²SCAN+U can choose the wrong magnetic order, or give one to a crystal that really has none."], "caution": "Some of these results are doubtful; see the notes after them.", "values": {"electron_mass_mₑ": 0.29, "electron_masses_by_direction_mₑ": {"along a": 0.28, "along c": 0.28, "along b": 0.31}, "electron_density_of_states_mass_mₑ": 0.18, "effective_density_of_conduction_states_at_300_K_per_cm3": 1.9e+18, "conduction_bottom_at": "Γ", "distance_to_the_next_conduction_band_of_its_spin_eV": 2.9, "distance_to_the_conduction_bottom_of_the_other_spin_eV": 0.34, "hole_mass_mₑ": 2.8, "hole_masses_by_direction_mₑ": {"along a": 0.98, "along c": 32, "along b": "over 50"}, "hole_density_of_states_mass_mₑ": 5.4, "effective_density_of_valence_states_at_300_K_per_cm3": 3.1e+20, "valence_top_at": "Γ", "distance_to_the_next_valence_band_of_its_spin_eV": 0.11, "distance_to_the_valence_top_of_the_other_spin_eV": 1.12}, "structure": {"cell": {"a": 6.212, "b": 6.318, "c": 8.986}, "sites": [["Mn", "4c", 0.25, 0.25, 0.25], ["Mn", "4e", 0, 0.25, 0.6401], ["Sn", "4a", 0, 0, 0], ["O", "8h", 0, 0.0138, 0.2268], ["O", "8i", 0.2257, 0.25, 0.0011]], "relaxed_in": "r²SCAN+U (U = 1.7 eV on Mn)", "starting_structure": "a calculated one from the Alexandria database"}, "ground_state": {"method": "r²SCAN+U", "program": "dft", "energy_above_hull_meV_per_atom": 0, "magnetic_order": "ferrimagnetic"}, "notes_on_the_results": {"notes": ["Holes, whose edge lies at Γ: 0.98 mₑ along a, 32.0 along c and 75 along b, with a harmonic mean of 2.81. Their density-of-states mass, that of one band with both spins which would hold as many carriers as all their valleys do, is 5.38 mₑ. At the edge's own wavevector, the next band of its spin lies 0.17 eV lower. Among the states within 0.1 eV of the edge, that vertical distance falls to about 0.11 eV. The other spin's edge lies about 1.12 eV lower.", "The gap of these bands, 0.40 eV, is well under HSE06's, 1.32, so a light band's mass is probably too light.", "The real crystal may be a metal, without these band edges."]}, "run_times": {"this_property": ["r²SCAN+U single point with band energies, 6 runs (14 atoms, 6×6×6 k-mesh, spin-polarised): from 15 s (bands at 58 k-points) to 47 s (bands at 262 k-points) on 16 vCPUs (AMD EPYC), summing to 2.9 min.", "BoltzTraP2, band interpolation and Boltzmann transport (14 atoms, 6 bands, 617 irreducible k-points): 25 s on 4 vCPUs (Intel Xeon).", "Together these used 47 vCPU-minutes."]}}